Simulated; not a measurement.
{"formula": "Y2Rh4SnGe3", "space_group": "P-4m2", "property": "optical response and colour of a metal", "method": {"name": "r²SCAN", "program": "dft", "known_error": "In our tests on 21 metals, its reflectance near 633 nm missed the measured one by 4 percentage points in the median, but by 19 to 28 in copper, TiN and AuAl₂, and in an earlier test by 38 in VN."}, "notes": ["The spectrum is that of independent particles, without local fields or spin–orbit coupling. The free electrons' damping isn't calculated, but taken as 0.1 eV. The transitions between bands are smeared by 0.1 eV, and their lifetimes, which would smooth peaks and dips, are left out.", "A reflectance is a flat surface's at normal incidence, and the colour is that of its mirror reflection in daylight. They and ε are means over polarisations. The film is free-standing and has that mean ε, and the sunlight is AM1.5G. The sphere is far smaller than the wavelength, and a value for a range is a mean over photon energy.", "The lowest plasmon is taken as the first energy at which ε₁ rises through zero with an ε₂ under 2, or under 5 if that zero is sharp. The strongest peak of energy loss can lie far higher. Over 8 eV ε₁ often grazes zero, so the plasmon can be many eV wide, and another zero could have counted. Its energy hasn't been tested against measurement."], "structure": {"cell": {"a": 4.178, "c": 10.45}, "sites": [["Y", "2g", 0, 0.5, 0.2436], ["Rh", "1a", 0, 0, 0], ["Rh", "1b", 0.5, 0.5, 0], ["Rh", "2g", 0, 0.5, 0.6453], ["Sn", "1c", 0.5, 0.5, 0.5], ["Ge", "1d", 0, 0, 0.5], ["Ge", "2g", 0, 0.5, 0.8742]], "relaxed_in": "r²SCAN", "starting_structure": "a calculated one from the Alexandria database"}, "values": {"unscreened_plasma_energy_of_free_electrons_eV": 4.17, "least_unscreened_plasma_energy_over_polarisations_eV": 3.47, "polarisation_of_plasmon_and_onset": "across c", "lowest_plasmon_eV": 16.6, "interband_onset_eV": null, "reflectance_percent": {"450 nm": 43, "550 nm": 49, "633 nm": 58, "650 nm": 58}, "permittivity_at_633_nm": {"ε1": -4.2, "ε2": 17}, "interband_ε2": {"0.5 eV": 45, "0.75 eV": 45, "1 eV": 44, "1.25 eV": 27, "1.5 eV": 19, "2 eV": 16, "3 eV": 9.8, "5 eV": 7.1}, "plasmonic_quality_−ε1/ε2_at_633_nm": 0.26, "colour_CIELAB": {"L*": 76, "a*": 3, "b*": 8, "C*": 9}, "sunlight_absorbed_by_an_opaque_piece_percent": 42, "daylight_through_a_10_nm_film_percent": 33, "width_of_hyperbolic_range_eV": 0.0, "absorption_of_a_small_sphere_in_water_um2_per_um3": {"400 to 700 nm": 21, "700 to 1350 nm": 5.8}, "mean_interband_ε2_from_800_to_2500_nm": 36}, "ground_state": {"method": "r²SCAN", "program": "dft", "energy_above_hull_meV_per_atom": 55, "magnetic_order": "none"}, "notes_on_the_results": {"notes": ["The free electrons' plasma energy is 4.17 eV (4.5 across c and 3.5 along c). The plasmon is given for light polarised across c, where the crystal conducts best. That polarisation's ε₁ first rises through zero at 1.62 eV, but with an ε₂ of 18 that is too damped to count as a plasmon. The lowest zero that is sharp, or has little loss, is the plasmon at 16.60 eV.", "Up to 8 eV, the mean ε₂ of the transitions between bands has a local peak of 9.9 at 3.8 eV. For light polarised across c, the ε₂ of the transitions between bands is already over 1 at 0.3 eV, the lowest energy that is looked at, so no onset is given. A clear window, in which it stays under 1 just above the plasmon, is looked for only where the plasmon lies under 5 eV.", "At 633 nm, depending on the polarisation, it reflects 57% across c and 60% along c, a contrast of 3 points.", "Between 0.5 and 5 eV, a small sphere of it in water absorbs with its most prominent peak at 3.28 eV, where its cross-section for each volume is 33 μm² per μm³ and ε is −0.85 + 9.4i for the polarisation that absorbs most. By 5 eV that cross-section has risen further, to 53. The sphere's plasmon needs ε₁ near −3.5 and a small ε₂.", "From 4.55 eV to 6.60 eV, ε₁ is negative for one polarisation and positive for another, and that is the widest of several such stretches. But to count as hyperbolic it has to be larger in size than ε₂ in both, and no such range is 0.05 eV wide. Within that stretch it comes nearest at 4.80 eV, where ε is 1.7 + 7.6i across c and −1.6 + 8.6i along c."]}, "run_times": {"this_property": ["r²SCAN single point with independent-particle optics (10 atoms, 384 k-points, 192-point k-mesh for the optics, 160 bands, k·p interpolation between the k-points): 3.0 min on 4 vCPUs (Intel Xeon)."]}}